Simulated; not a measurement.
{"material": "amorphous Al₀.₉Ti₀.₁O₁.₁₃N₀.₂₈ on GaN", "family": "amorphous insulators on GaN and silicon carbide", "design": {"channel": "GaN", "host": "Al", "guest": "Ti", "share": 0.1, "nitrogen": 0.2}, "what": "one periodic stack of amorphous Al₀.₉Ti₀.₁O₁.₁₃N₀.₂₈ and GaN(0001), with two interfaces", "formula": "Al49Ga120Ti5H18N137O67", "method": "Quenched from the melt with the learned potential PET-MAD, and partly relaxed in r²SCAN with the channel's inner planes held. The barriers use this stack's line-up, HSE06 edges for the channel, and dielectric-dependent PBE0 edges for the vibrating glass. The channel is two mirrored halves, whose backs are capped with hydrogen and face each other across a gap.", "check_against_measurements": {"summary": "Barriers for holes were compared with 18 photoemission values from three groups, mostly of simple oxides on GaN. A change of insulator within one group's values was 0.63 eV off, against 1.03 eV for predicting no change, but among the metal oxides alone it was hardly better than predicting no change. Barriers for electrons failed the same check (1.6 eV off, no better than no change), and oxynitrides, the interface's own dipole and the other properties are unchecked.", "properties": {"barrier for holes": {"bar": "missed, with an error in a change of 0.63 eV, where 0.5 was allowed and predicting no change gives 1.03", "least_change_taken_as_resolved": "0.65 eV"}}, "failed": {"barrier for electrons": "an error in a change of 1.63 eV, against a bar of 0.50 and 1.60 for predicting no change"}}, "known_limit": "Against 12 measured cases on GaN and SiC, ten of this method's conduction edges were within about 0.8 eV, as often high as low. MgO's was about 3 eV too low, and that of an oxide of Al and Ti 1.5 eV too high. So a change in the barrier for electrons between insulators was no better than predicting none.", "caveats": ["By our own rule, a cell is partly crystallised if its cations' strongest Bragg peak is over half a perfect crystal's. Glassy ones have 0.15 to 0.4 of it, and some lie between.", "The hybrid's gaps of these glasses can miss those of real films by about 2 eV either way. Silica's is 9.9 eV against a measured 8.9 (Afanas'ev and Stesmans, 2000), and MgO's barriers on GaN are 2.3 eV for holes and 0.1 for electrons, against a measured 1.2 and 2.8 (Supardan and colleagues, 2019)."], "why_null": "On GaN, this method put the conduction edge about 3 eV too low for MgO, and 1.5 eV too high for an oxide of Al and Ti, so it gives no barrier for electrons for insulators like those.", "against_photoemission": "This very pair wasn't compared. In the check's Al₂O₃ on GaN, the insulator's conduction edge over the channel's valence edge is 0.13 eV above the median of 3 series of measurements (whose values span 0.8 eV), and the barrier for holes is within 0.1 eV of the median of 2 series of measurements (whose values span 0.8 eV). Nitrogen moves the valence edge, and this design may miss by another amount.", "quench_ps": 13.8, "partly_crystallised": false, "strongest_bragg_peak_of_the_cations": 0.202, "barriers_ev": {"electrons": null, "holes": 1.256}, "r2scan_gap_at_one_k_point_ev": 0.057, "largest_force_left_ev_angstrom": 0.051, "structure_from_learned_potential": {"lattice_angstrom": [[9.567, 5.524, 0.0], [-9.567, 5.524, 0.0], [0.0, 0.0, 45.769]], "sites_fractional": [["Ga", 0.9955, 0.5053, 0.6137], ["Ga", 0.173, 0.8395, 0.6129], ["Ga", 0.9956, 0.9973, 0.6055], ["Ga", 0.1669, 0.3357, 0.6116], ["Ga", 0.3282, 0.6642, 0.6122], ["Ga", 0.3366, 0.1656, 0.6135], ["Ga", 0.4975, 0.4964, 0.6126], ["Ga", 0.6617, 0.8237, 0.6111], ["Ga", 0.5112, 0.9988, 0.6112], ["Ga", 0.6643, 0.3268, 0.6154], ["Ga", 0.8287, 0.6606, 0.6155], ["Ga", 0.8369, 0.1646, 0.6115], ["N", 0.1651, 0.6696, 0.5991], ["N", 0.341, 0.002, 0.5995], ["N", 0.1664, 0.1653, 0.6], ["N", 0.3322, 0.5, 0.5985], ["N", 0.4963, 0.826, 0.5985], ["N", 0.4997, 0.3308, 0.5994], ["N", 0.6652, 0.6612, 0.5983], ["N", 0.8276, 0.9933, 0.5972], ["N", 0.6732, 0.1692, 0.5981], ["N", 0.8267, 0.4954, 0.5995], ["N", 0.9999, 0.8306, 0.6007], ["N", 0.0002, 0.3378, 0.5999], ["Ga", 0.1664, 0.6665, 0.5562], ["Ga", 0.3346, 0.0005, 0.5562], ["Ga", 0.1688, 0.1682, 0.5555], ["Ga", 0.3342, 0.5009, 0.5558], ["Ga", 0.4992, 0.8321, 0.5556], ["Ga", 0.5012, 0.3335, 0.5566], ["Ga", 0.6668, 0.6654, 0.5561], ["Ga", 0.8309, 0.9991, 0.5545], ["Ga", 0.6677, 0.1684, 0.5558], ["Ga", 0.8317, 0.4988, 0.5569], ["Ga", 0.9993, 0.8301, 0.5559], ["Ga", 0.9998, 0.3348, 0.5563], ["N", 0.0, 0.5, 0.5423], ["N", 0.1667, 0.8333, 0.5423], ["N", 0.0, 0.0, 0.5423], ["N", 0.1667, 0.3333, 0.5423], ["N", 0.3333, 0.6667, 0.5423], ["N", 0.3333, 0.1667, 0.5423], ["N", 0.5, 0.5, 0.5423], ["N", 0.6667, 0.8333, 0.5423], ["N", 0.5, 0.0, 0.5423], ["N", 0.6667, 0.3333, 0.5423], ["N", 0.8333, 0.6667, 0.5423], ["N", 0.8333, 0.1667, 0.5423], ["Ga", 0.0, 0.5, 0.4995], ["Ga", 0.1667, 0.8333, 0.4995], ["Ga", 0.0, 0.0, 0.4995], ["Ga", 0.1667, 0.3333, 0.4995], ["Ga", 0.3333, 0.6667, 0.4995], ["Ga", 0.3333, 0.1667, 0.4995], ["Ga", 0.5, 0.5, 0.4995], ["Ga", 0.6667, 0.8333, 0.4995], ["Ga", 0.5, 0.0, 0.4995], ["Ga", 0.6667, 0.3333, 0.4995], ["Ga", 0.8333, 0.6667, 0.4995], ["Ga", 0.8333, 0.1667, 0.4995], ["N", 0.1667, 0.6667, 0.4856], ["N", 0.3333, 1.0, 0.4856], ["N", 0.1667, 0.1667, 0.4856], ["N", 0.3333, 0.5, 0.4856], ["N", 0.5, 0.8333, 0.4856], ["N", 0.5, 0.3333, 0.4856], ["N", 0.6667, 0.6667, 0.4856], ["N", 0.8333, 1.0, 0.4856], ["N", 0.6667, 0.1667, 0.4856], ["N", 0.8333, 0.5, 0.4856], ["N", 0.0, 0.8333, 0.4856], ["N", 1.0, 0.3333, 0.4856], ["Ga", 0.1667, 0.6667, 0.4428], ["Ga", 0.3333, 1.0, 0.4428], ["Ga", 0.1667, 0.1667, 0.4428], ["Ga", 0.3333, 0.5, 0.4428], ["Ga", 0.5, 0.8333, 0.4428], ["Ga", 0.5, 0.3333, 0.4428], ["Ga", 0.6667, 0.6667, 0.4428], ["Ga", 0.8333, 1.0, 0.4428], ["Ga", 0.6667, 0.1667, 0.4428], ["Ga", 0.8333, 0.5, 0.4428], ["Ga", 0.0, 0.8333, 0.4428], ["Ga", 1.0, 0.3333, 0.4428], ["N", 0.0, 0.5, 0.4288], ["N", 0.1667, 0.8333, 0.4288], ["N", 0.0, 0.0, 0.4288], ["N", 0.1667, 0.3333, 0.4288], ["N", 0.3333, 0.6667, 0.4288], ["N", 0.3333, 0.1667, 0.4288], ["N", 0.5, 0.5, 0.4288], ["N", 0.6667, 0.8333, 0.4288], ["N", 0.5, 0.0, 0.4288], ["N", 0.6667, 0.3333, 0.4288], ["N", 0.8333, 0.6667, 0.4288], ["N", 0.8333, 0.1667, 0.4288], ["Ga", 0.0, 0.5, 0.386], ["Ga", 0.1667, 0.8333, 0.386], ["Ga", 0.0, 0.0, 0.386], ["Ga", 0.1667, 0.3333, 0.386], ["Ga", 0.3333, 0.6667, 0.386], ["Ga", 0.3333, 0.1667, 0.386], ["Ga", 0.5, 0.5, 0.386], ["Ga", 0.6667, 0.8333, 0.386], ["Ga", 0.5, 0.0, 0.386], ["Ga", 0.6667, 0.3333, 0.386], ["Ga", 0.8333, 0.6667, 0.386], ["Ga", 0.8333, 0.1667, 0.386], ["N", 0.1667, 0.6667, 0.3721], ["N", 0.3333, 1.0, 0.3721], ["N", 0.1667, 0.1667, 0.3721], ["N", 0.3333, 0.5, 0.3721], ["N", 0.5, 0.8333, 0.3721], ["N", 0.5, 0.3333, 0.3721], ["N", 0.6667, 0.6667, 0.3721], ["N", 0.8333, 1.0, 0.3721], ["N", 0.6667, 0.1667, 0.3721], ["N", 0.8333, 0.5, 0.3721], ["N", 0.0, 0.8333, 0.3721], ["N", 1.0, 0.3333, 0.3721], ["H", 0.3333, 1.0, 0.3498], ["H", 0.1667, 0.1667, 0.3498], ["H", 0.3333, 0.5, 0.3498], ["H", 0.5, 0.8333, 0.3498], ["H", 0.6667, 0.6667, 0.3498], ["H", 0.6667, 0.1667, 0.3498], ["H", 0.8333, 0.5, 0.3498], ["H", 0.0, 0.8333, 0.3498], ["H", 1.0, 0.3333, 0.3498], ["Ga", 0.0031, 0.5004, 0.0015], ["Ga", 0.1672, 0.8302, 0.0017], ["Ga", 0.999, 0.9971, 0.0024], ["Ga", 0.1701, 0.3379, 0.0004], ["Ga", 0.3375, 0.6743, 0.0017], ["Ga", 0.3305, 0.1644, 0.0014], ["Ga", 0.4999, 0.5064, 0.9995], ["Ga", 0.6678, 0.8335, 0.9977], ["Ga", 0.5068, 0.0057, 0.9983], ["Ga", 0.6667, 0.3342, 0.0024], ["Ga", 0.8339, 0.6629, 0.9975], ["Ga", 0.8378, 0.1663, 0.0015], ["N", 0.1665, 0.6658, 0.0152], ["N", 0.3344, 0.9995, 0.0131], ["N", 0.1659, 0.1682, 0.0136], ["N", 0.3351, 0.5035, 0.0144], ["N", 0.5054, 0.8399, 0.0138], ["N", 0.4973, 0.3348, 0.0137], ["N", 0.6695, 0.6658, 0.0132], ["N", 0.8337, 0.9994, 0.0147], ["N", 0.673, 0.1706, 0.0143], ["N", 0.8358, 0.5006, 0.0138], ["N", 0.9993, 0.8295, 0.014], ["N", 0.0028, 0.3344, 0.0144], ["Ga", 0.1668, 0.6664, 0.0576], ["Ga", 0.3341, 0.9998, 0.0566], ["Ga", 0.1665, 0.1672, 0.057], ["Ga", 0.334, 0.5005, 0.057], ["Ga", 0.5019, 0.8349, 0.0564], ["Ga", 0.4996, 0.3343, 0.0569], ["Ga", 0.6675, 0.667, 0.056], ["Ga", 0.8323, 0.9991, 0.057], ["Ga", 0.6674, 0.1666, 0.057], ["Ga", 0.834, 0.5011, 0.0568], ["Ga", 0.9992, 0.8318, 0.0569], ["Ga", 0.0003, 0.3333, 0.0572], ["N", 0.0, 0.5, 0.0707], ["N", 0.1667, 0.8333, 0.0707], ["N", 0.0, 0.0, 0.0707], ["N", 0.1667, 0.3333, 0.0707], ["N", 0.3333, 0.6667, 0.0707], ["N", 0.3333, 0.1667, 0.0707], ["N", 0.5, 0.5, 0.0707], ["N", 0.6667, 0.8333, 0.0707], ["N", 0.5, 0.0, 0.0707], ["N", 0.6667, 0.3333, 0.0707], ["N", 0.8333, 0.6667, 0.0707], ["N", 0.8333, 0.1667, 0.0707], ["Ga", 0.0, 0.5, 0.1135], ["Ga", 0.1667, 0.8333, 0.1135], ["Ga", 0.0, 0.0, 0.1135], ["Ga", 0.1667, 0.3333, 0.1135], ["Ga", 0.3333, 0.6667, 0.1135], ["Ga", 0.3333, 0.1667, 0.1135], ["Ga", 0.5, 0.5, 0.1135], ["Ga", 0.6667, 0.8333, 0.1135], ["Ga", 0.5, 0.0, 0.1135], ["Ga", 0.6667, 0.3333, 0.1135], ["Ga", 0.8333, 0.6667, 0.1135], ["Ga", 0.8333, 0.1667, 0.1135], ["N", 0.1667, 0.6667, 0.1275], ["N", 0.3333, 1.0, 0.1275], ["N", 0.1667, 0.1667, 0.1275], ["N", 0.3333, 0.5, 0.1275], ["N", 0.5, 0.8333, 0.1275], ["N", 0.5, 0.3333, 0.1275], ["N", 0.6667, 0.6667, 0.1275], ["N", 0.8333, 1.0, 0.1275], ["N", 0.6667, 0.1667, 0.1275], ["N", 0.8333, 0.5, 0.1275], ["N", 0.0, 0.8333, 0.1275], ["N", 1.0, 0.3333, 0.1275], ["Ga", 0.1667, 0.6667, 0.1702], ["Ga", 0.3333, 1.0, 0.1702], ["Ga", 0.1667, 0.1667, 0.1702], ["Ga", 0.3333, 0.5, 0.1702], ["Ga", 0.5, 0.8333, 0.1702], ["Ga", 0.5, 0.3333, 0.1702], ["Ga", 0.6667, 0.6667, 0.1702], ["Ga", 0.8333, 1.0, 0.1702], ["Ga", 0.6667, 0.1667, 0.1702], ["Ga", 0.8333, 0.5, 0.1702], ["Ga", 0.0, 0.8333, 0.1702], ["Ga", 1.0, 0.3333, 0.1702], ["N", 0.0, 0.5, 0.1842], ["N", 0.1667, 0.8333, 0.1842], ["N", 0.0, 0.0, 0.1842], ["N", 0.1667, 0.3333, 0.1842], ["N", 0.3333, 0.6667, 0.1842], ["N", 0.3333, 0.1667, 0.1842], ["N", 0.5, 0.5, 0.1842], ["N", 0.6667, 0.8333, 0.1842], ["N", 0.5, 0.0, 0.1842], ["N", 0.6667, 0.3333, 0.1842], ["N", 0.8333, 0.6667, 0.1842], ["N", 0.8333, 0.1667, 0.1842], ["Ga", 0.0, 0.5, 0.227], ["Ga", 0.1667, 0.8333, 0.227], ["Ga", 0.0, 0.0, 0.227], ["Ga", 0.1667, 0.3333, 0.227], ["Ga", 0.3333, 0.6667, 0.227], ["Ga", 0.3333, 0.1667, 0.227], ["Ga", 0.5, 0.5, 0.227], ["Ga", 0.6667, 0.8333, 0.227], ["Ga", 0.5, 0.0, 0.227], ["Ga", 0.6667, 0.3333, 0.227], ["Ga", 0.8333, 0.6667, 0.227], ["Ga", 0.8333, 0.1667, 0.227], ["N", 0.1667, 0.6667, 0.241], ["N", 0.3333, 1.0, 0.241], ["N", 0.1667, 0.1667, 0.241], ["N", 0.3333, 0.5, 0.241], ["N", 0.5, 0.8333, 0.241], ["N", 0.5, 0.3333, 0.241], ["N", 0.6667, 0.6667, 0.241], ["N", 0.8333, 1.0, 0.241], ["N", 0.6667, 0.1667, 0.241], ["N", 0.8333, 0.5, 0.241], ["N", 0.0, 0.8333, 0.241], ["N", 1.0, 0.3333, 0.241], ["H", 0.3333, 1.0, 0.2633], ["H", 0.1667, 0.1667, 0.2633], ["H", 0.3333, 0.5, 0.2633], ["H", 0.5, 0.8333, 0.2633], ["H", 0.6667, 0.6667, 0.2633], ["H", 0.6667, 0.1667, 0.2633], ["H", 0.8333, 0.5, 0.2633], ["H", 0.0, 0.8333, 0.2633], ["H", 1.0, 0.3333, 0.2633], ["Ti", 0.646, 0.6437, 0.6715], ["O", 0.0979, 0.2434, 0.7055], ["O", 0.6898, 0.6817, 0.9058], ["O", 0.6669, 0.8148, 0.6523], ["O", 0.3978, 0.117, 0.8192], ["O", 0.382, 0.7391, 0.7435], ["Al", 0.3581, 0.9639, 0.797], ["Al", 0.8221, 0.7202, 0.8382], ["O", 0.3692, 0.634, 0.8402], ["Al", 0.2963, 0.2905, 0.7835], ["O", 0.8137, 0.1515, 0.8562], ["O", 0.6223, 0.6355, 0.8382], ["O", 0.9375, 0.3458, 0.6837], ["O", 0.3987, 0.2789, 0.7075], ["Ti", 0.2734, 0.1302, 0.9209], ["Al", 0.4733, 0.9019, 0.8907], ["O", 0.9937, 0.5626, 0.6523], ["O", 0.3397, 0.5226, 0.7059], ["O", 0.6241, 0.9966, 0.7506], ["O", 0.1811, 0.3891, 0.8595], ["Al", 0.4893, 0.335, 0.672], ["O", 0.1066, 0.9533, 0.9151], ["Al", 0.004, 0.3316, 0.9433], ["Al", 0.0514, 0.7893, 0.7884], ["Ti", 0.8127, 0.1604, 0.8948], ["O", 0.6257, 0.7083, 0.7094], ["Al", 0.727, 0.8391, 0.8912], ["O", 0.4416, 0.3367, 0.7624], ["N", 0.876, 0.2419, 0.7419], ["O", 0.8876, 0.769, 0.7259], ["O", 0.6331, 0.4668, 0.6966], ["N", 0.1407, 0.0114, 0.7039], ["O", 0.9968, 0.594, 0.9085], ["O", 0.1166, 0.1119, 0.8642], ["O", 0.8807, 0.5217, 0.7105], ["O", 0.406, 0.3576, 0.8516], ["Al", 0.5593, 0.3671, 0.7319], ["O", 0.1932, 0.1751, 0.8101], ["N", 0.3232, 0.6756, 0.9609], ["Al", 0.9302, 0.3981, 0.7181], ["Al", 0.0075, 0.8328, 0.9462], ["N", 0.8421, 0.6546, 0.9536], ["Al", 0.002, 0.9437, 0.878], ["N", 0.6943, 0.8356, 0.9575], ["O", 0.0898, 0.9508, 0.7756], ["O", 0.5693, 0.8229, 0.8776], ["Al", 0.7183, 0.1975, 0.7627], ["O", 0.678, 0.5224, 0.753], ["Al", 0.1144, 0.2468, 0.8842], ["O", 0.3307, 0.0875, 0.8788], ["O", 0.6494, 0.349, 0.9616], ["Al", 0.1593, 0.6833, 0.6669], ["O", 0.2888, 0.6383, 0.6541], ["Al", 0.7951, 0.4877, 0.6743], ["N", 0.4738, 0.4884, 0.6545], ["Al", 0.221, 0.1899, 0.717], ["O", 0.6049, 0.4203, 0.8095], ["Al", 0.0237, 0.0596, 0.7813], ["N", 0.5976, 0.0854, 0.8997], ["Al", 0.5942, 0.1309, 0.6741], ["O", 0.6069, 0.2978, 0.8558], ["Ti", 0.2073, 0.6946, 0.9371], ["O", 0.3481, 0.1639, 0.6545], ["Al", 0.2812, 0.7364, 0.8332], ["Ti", 0.7573, 0.0824, 0.819], ["O", 0.9997, 0.4849, 0.9591], ["O", 0.1714, 0.3715, 0.9593], ["O", 0.9036, 0.0866, 0.8017], ["O", 0.0724, 0.6961, 0.757], ["Al", 0.9633, 0.9486, 0.7161], ["O", 0.2071, 0.8569, 0.6543], ["Al", 0.729, 0.9851, 0.6683], ["Al", 0.7897, 0.055, 0.7271], ["O", 0.495, 0.254, 0.917], ["O", 0.61, 0.2318, 0.7381], ["O", 0.841, 0.979, 0.6967], ["Al", 0.2817, 0.1658, 0.8424], ["Al", 0.5209, 0.1831, 0.8837], ["O", 0.1988, 0.807, 0.8089], ["Al", 0.9772, 0.6355, 0.8714], ["N", 0.7966, 0.6408, 0.6561], ["O", 0.1028, 0.4773, 0.7371], ["Al", 0.4874, 0.0452, 0.7324], ["N", 0.0079, 0.3128, 0.9025], ["Al", 0.1265, 0.4864, 0.8828], ["O", 0.1408, 0.8028, 0.9603], ["Al", 0.5519, 0.5064, 0.7824], ["Al", 0.9933, 0.6936, 0.7232], ["Al", 0.2001, 0.6631, 0.7391], ["O", 0.3364, 0.1918, 0.9598], ["O", 0.4314, 0.041, 0.6954], ["O", 0.358, 0.8719, 0.86], ["Al", 0.497, 0.3493, 0.9494], ["O", 0.2493, 0.5627, 0.9119], ["Al", 0.4627, 0.6445, 0.7289], ["Al", 0.2669, 0.0098, 0.6786], ["N", 0.6909, 0.1929, 0.801], ["Al", 0.7149, 0.6871, 0.7407], ["O", 0.8817, 0.1246, 0.6492], ["O", 0.9925, 0.9755, 0.9613], ["O", 0.3092, 0.8489, 0.9114], ["Al", 0.5816, 0.2518, 0.8175], ["N", 0.8574, 0.0141, 0.9059], ["O", 0.5327, 0.0544, 0.9603], ["O", 0.8003, 0.5697, 0.8583], ["Al", 0.3258, 0.5228, 0.9441], ["O", 0.9115, 0.0122, 0.7474], ["N", 0.648, 0.3086, 0.6583], ["Al", 0.0644, 0.2998, 0.7399], ["O", 0.6859, 0.0747, 0.6972], ["N", 0.4421, 0.8537, 0.805], ["O", 0.7921, 0.3184, 0.9238], ["Al", 0.5519, 0.7498, 0.8413], ["Al", 0.0137, 0.2533, 0.6727], ["O", 0.8818, 0.1656, 0.9602], ["O", 0.8346, 0.8622, 0.8593], ["O", 0.1634, 0.2319, 0.7563], ["Al", 0.8682, 0.5011, 0.9372], ["Al", 0.319, 0.5005, 0.6685], ["O", 0.1506, 0.7113, 0.705], ["Al", 0.6214, 0.1903, 0.9367], ["O", 0.1713, 0.3489, 0.6526], ["N", 0.0564, 0.8216, 0.8653], ["N", 0.4917, 0.5108, 0.9546], ["Al", 0.3306, 0.4576, 0.8371], ["O", 0.8892, 0.7219, 0.8046], ["O", 0.5872, 0.0098, 0.6482], ["N", 0.5722, 0.6821, 0.7646], ["O", 0.3684, 0.991, 0.7598], ["Al", 0.6762, 0.6717, 0.9434], ["Al", 0.5267, 0.8247, 0.773], ["O", 0.1135, 0.6015, 0.8568], ["O", 0.3698, 0.4562, 0.7996], ["Al", 0.6093, 0.4635, 0.8477], ["Al", 0.849, 0.9953, 0.9465], ["O", 0.2364, 0.2582, 0.9116], ["Al", 0.2302, 0.8935, 0.8801], ["N", 0.5936, 0.8916, 0.8144]]}, "structure_after_r2scan": {"lattice_angstrom": [[9.567, 5.524, 0.0], [-9.567, 5.524, 0.0], [0.0, 0.0, 45.769]], "sites_fractional": [["Ga", 0.9943, 0.5035, 0.6133], ["Ga", 0.1692, 0.8373, 0.6123], ["Ga", 0.9996, 0.996, 0.6188], ["Ga", 0.1663, 0.3303, 0.6115], ["Ga", 0.3277, 0.6625, 0.6121], ["Ga", 0.3328, 0.1639, 0.6129], ["Ga", 0.4964, 0.4957, 0.612], ["Ga", 0.6657, 0.8277, 0.6106], ["Ga", 0.5083, 0.9971, 0.6108], ["Ga", 0.6642, 0.3256, 0.615], ["Ga", 0.8314, 0.6636, 0.6146], ["Ga", 0.8372, 0.1638, 0.6105], ["N", 0.1649, 0.6673, 0.5991], ["N", 0.3394, 0.0002, 0.5992], ["N", 0.1678, 0.165, 0.5992], ["N", 0.3309, 0.4988, 0.5984], ["N", 0.4958, 0.8249, 0.5984], ["N", 0.5, 0.3298, 0.5994], ["N", 0.6643, 0.6614, 0.5983], ["N", 0.8318, 0.9945, 0.5981], ["N", 0.6714, 0.1677, 0.5979], ["N", 0.826, 0.4942, 0.5993], ["N", 0.9993, 0.8282, 0.5998], ["N", 0.0015, 0.3379, 0.5996], ["Ga", 0.166, 0.6669, 0.5563], ["Ga", 0.3339, 0.0003, 0.5563], ["Ga", 0.166, 0.1652, 0.5567], ["Ga", 0.3332, 0.4998, 0.5559], ["Ga", 0.4996, 0.832, 0.5558], ["Ga", 0.5004, 0.3327, 0.5567], ["Ga", 0.667, 0.6658, 0.5561], ["Ga", 0.8342, 0.999, 0.5562], ["Ga", 0.6678, 0.1681, 0.5559], ["Ga", 0.8317, 0.4994, 0.5569], ["Ga", 0.9991, 0.833, 0.5572], ["Ga", 0.0004, 0.3347, 0.5564], ["N", 0.0, 0.5, 0.5423], ["N", 0.1667, 0.8333, 0.5423], ["N", 0.0, 0.0, 0.5423], ["N", 0.1667, 0.3333, 0.5423], ["N", 0.3333, 0.6667, 0.5423], ["N", 0.3333, 0.1667, 0.5423], ["N", 0.5, 0.5, 0.5423], ["N", 0.6667, 0.8333, 0.5423], ["N", 0.5, 0.0, 0.5423], ["N", 0.6667, 0.3333, 0.5423], ["N", 0.8333, 0.6667, 0.5423], ["N", 0.8333, 0.1667, 0.5423], ["Ga", 0.0, 0.5, 0.4995], ["Ga", 0.1667, 0.8333, 0.4995], ["Ga", 0.0, 0.0, 0.4995], ["Ga", 0.1667, 0.3333, 0.4995], ["Ga", 0.3333, 0.6667, 0.4995], ["Ga", 0.3333, 0.1667, 0.4995], ["Ga", 0.5, 0.5, 0.4995], ["Ga", 0.6667, 0.8333, 0.4995], ["Ga", 0.5, 0.0, 0.4995], ["Ga", 0.6667, 0.3333, 0.4995], ["Ga", 0.8333, 0.6667, 0.4995], ["Ga", 0.8333, 0.1667, 0.4995], ["N", 0.1667, 0.6667, 0.4856], ["N", 0.3333, 1.0, 0.4856], ["N", 0.1667, 0.1667, 0.4856], ["N", 0.3333, 0.5, 0.4856], ["N", 0.5, 0.8333, 0.4856], ["N", 0.5, 0.3333, 0.4856], ["N", 0.6667, 0.6667, 0.4856], ["N", 0.8333, 1.0, 0.4856], ["N", 0.6667, 0.1667, 0.4856], ["N", 0.8333, 0.5, 0.4856], ["N", 0.0, 0.8333, 0.4856], ["N", 1.0, 0.3333, 0.4856], ["Ga", 0.1667, 0.6667, 0.4428], ["Ga", 0.3333, 1.0, 0.4428], ["Ga", 0.1667, 0.1667, 0.4428], ["Ga", 0.3333, 0.5, 0.4428], ["Ga", 0.5, 0.8333, 0.4428], ["Ga", 0.5, 0.3333, 0.4428], ["Ga", 0.6667, 0.6667, 0.4428], ["Ga", 0.8333, 1.0, 0.4428], ["Ga", 0.6667, 0.1667, 0.4428], ["Ga", 0.8333, 0.5, 0.4428], ["Ga", 0.0, 0.8333, 0.4428], ["Ga", 1.0, 0.3333, 0.4428], ["N", 0.0, 0.5, 0.4288], ["N", 0.1667, 0.8333, 0.4288], ["N", 0.0, 0.0, 0.4288], ["N", 0.1667, 0.3333, 0.4288], ["N", 0.3333, 0.6667, 0.4288], ["N", 0.3333, 0.1667, 0.4288], ["N", 0.5, 0.5, 0.4288], ["N", 0.6667, 0.8333, 0.4288], ["N", 0.5, 0.0, 0.4288], ["N", 0.6667, 0.3333, 0.4288], ["N", 0.8333, 0.6667, 0.4288], ["N", 0.8333, 0.1667, 0.4288], ["Ga", 0.0, 0.5, 0.386], ["Ga", 0.1667, 0.8333, 0.386], ["Ga", 0.0, 0.0, 0.386], ["Ga", 0.1667, 0.3333, 0.386], ["Ga", 0.3333, 0.6667, 0.386], ["Ga", 0.3333, 0.1667, 0.386], ["Ga", 0.5, 0.5, 0.386], ["Ga", 0.6667, 0.8333, 0.386], ["Ga", 0.5, 0.0, 0.386], ["Ga", 0.6667, 0.3333, 0.386], ["Ga", 0.8333, 0.6667, 0.386], ["Ga", 0.8333, 0.1667, 0.386], ["N", 0.1667, 0.6667, 0.3721], ["N", 0.3333, 1.0, 0.3721], ["N", 0.1667, 0.1667, 0.3721], ["N", 0.3333, 0.5, 0.3721], ["N", 0.5, 0.8333, 0.3721], ["N", 0.5, 0.3333, 0.3721], ["N", 0.6667, 0.6667, 0.3721], ["N", 0.8333, 1.0, 0.3721], ["N", 0.6667, 0.1667, 0.3721], ["N", 0.8333, 0.5, 0.3721], ["N", 0.0, 0.8333, 0.3721], ["N", 1.0, 0.3333, 0.3721], ["H", 0.3333, 1.0, 0.3498], ["H", 0.1667, 0.1667, 0.3498], ["H", 0.3333, 0.5, 0.3498], ["H", 0.5, 0.8333, 0.3498], ["H", 0.6667, 0.6667, 0.3498], ["H", 0.6667, 0.1667, 0.3498], ["H", 0.8333, 0.5, 0.3498], ["H", 0.0, 0.8333, 0.3498], ["H", 1.0, 0.3333, 0.3498], ["Ga", 0.0026, 0.5021, 0.0016], ["Ga", 0.1668, 0.8321, 0.0009], ["Ga", 0.9978, 0.9987, 0.0022], ["Ga", 0.1678, 0.3391, 1.0], ["Ga", 0.3363, 0.6757, 0.0013], ["Ga", 0.3305, 0.1662, 0.0005], ["Ga", 0.4987, 0.5071, 0.9992], ["Ga", 0.6665, 0.8343, 0.9985], ["Ga", 0.5067, 0.0078, 0.9982], ["Ga", 0.666, 0.3359, 0.0023], ["Ga", 0.8336, 0.6646, 0.9977], ["Ga", 0.8372, 0.1684, 0.0019], ["N", 0.1661, 0.6681, 0.0152], ["N", 0.3339, 0.001, 0.013], ["N", 0.1656, 0.1699, 0.0134], ["N", 0.334, 0.5046, 0.0142], ["N", 0.5037, 0.8411, 0.014], ["N", 0.4965, 0.336, 0.0139], ["N", 0.6682, 0.6658, 0.0137], ["N", 0.8333, 0.0013, 0.0152], ["N", 0.6726, 0.1727, 0.0146], ["N", 0.8353, 0.5019, 0.0141], ["N", 0.9995, 0.8316, 0.0141], ["N", 0.0025, 0.3366, 0.0148], ["Ga", 0.1667, 0.6669, 0.0574], ["Ga", 0.3339, 1.0, 0.0563], ["Ga", 0.1665, 0.1675, 0.0566], ["Ga", 0.3339, 0.5007, 0.0567], ["Ga", 0.5014, 0.8351, 0.0564], ["Ga", 0.4993, 0.3344, 0.0567], ["Ga", 0.6672, 0.6667, 0.0561], ["Ga", 0.8324, 0.9994, 0.0572], ["Ga", 0.6673, 0.1669, 0.057], ["Ga", 0.8338, 0.5011, 0.0568], ["Ga", 0.9993, 0.8321, 0.0567], ["Ga", 0.0004, 0.3337, 0.0572], ["N", 0.0, 0.5, 0.0707], ["N", 0.1667, 0.8333, 0.0707], ["N", 0.0, 0.0, 0.0707], ["N", 0.1667, 0.3333, 0.0707], ["N", 0.3333, 0.6667, 0.0707], ["N", 0.3333, 0.1667, 0.0707], ["N", 0.5, 0.5, 0.0707], ["N", 0.6667, 0.8333, 0.0707], ["N", 0.5, 0.0, 0.0707], ["N", 0.6667, 0.3333, 0.0707], ["N", 0.8333, 0.6667, 0.0707], ["N", 0.8333, 0.1667, 0.0707], ["Ga", 0.0, 0.5, 0.1135], ["Ga", 0.1667, 0.8333, 0.1135], ["Ga", 0.0, 0.0, 0.1135], ["Ga", 0.1667, 0.3333, 0.1135], ["Ga", 0.3333, 0.6667, 0.1135], ["Ga", 0.3333, 0.1667, 0.1135], ["Ga", 0.5, 0.5, 0.1135], ["Ga", 0.6667, 0.8333, 0.1135], ["Ga", 0.5, 0.0, 0.1135], ["Ga", 0.6667, 0.3333, 0.1135], ["Ga", 0.8333, 0.6667, 0.1135], ["Ga", 0.8333, 0.1667, 0.1135], ["N", 0.1667, 0.6667, 0.1275], ["N", 0.3333, 1.0, 0.1275], ["N", 0.1667, 0.1667, 0.1275], ["N", 0.3333, 0.5, 0.1275], ["N", 0.5, 0.8333, 0.1275], ["N", 0.5, 0.3333, 0.1275], ["N", 0.6667, 0.6667, 0.1275], ["N", 0.8333, 1.0, 0.1275], ["N", 0.6667, 0.1667, 0.1275], ["N", 0.8333, 0.5, 0.1275], ["N", 0.0, 0.8333, 0.1275], ["N", 1.0, 0.3333, 0.1275], ["Ga", 0.1667, 0.6667, 0.1702], ["Ga", 0.3333, 1.0, 0.1702], ["Ga", 0.1667, 0.1667, 0.1702], ["Ga", 0.3333, 0.5, 0.1702], ["Ga", 0.5, 0.8333, 0.1702], ["Ga", 0.5, 0.3333, 0.1702], ["Ga", 0.6667, 0.6667, 0.1702], ["Ga", 0.8333, 1.0, 0.1702], ["Ga", 0.6667, 0.1667, 0.1702], ["Ga", 0.8333, 0.5, 0.1702], ["Ga", 0.0, 0.8333, 0.1702], ["Ga", 1.0, 0.3333, 0.1702], ["N", 0.0, 0.5, 0.1842], ["N", 0.1667, 0.8333, 0.1842], ["N", 0.0, 0.0, 0.1842], ["N", 0.1667, 0.3333, 0.1842], ["N", 0.3333, 0.6667, 0.1842], ["N", 0.3333, 0.1667, 0.1842], ["N", 0.5, 0.5, 0.1842], ["N", 0.6667, 0.8333, 0.1842], ["N", 0.5, 0.0, 0.1842], ["N", 0.6667, 0.3333, 0.1842], ["N", 0.8333, 0.6667, 0.1842], ["N", 0.8333, 0.1667, 0.1842], ["Ga", 0.0, 0.5, 0.227], ["Ga", 0.1667, 0.8333, 0.227], ["Ga", 0.0, 0.0, 0.227], ["Ga", 0.1667, 0.3333, 0.227], ["Ga", 0.3333, 0.6667, 0.227], ["Ga", 0.3333, 0.1667, 0.227], ["Ga", 0.5, 0.5, 0.227], ["Ga", 0.6667, 0.8333, 0.227], ["Ga", 0.5, 0.0, 0.227], ["Ga", 0.6667, 0.3333, 0.227], ["Ga", 0.8333, 0.6667, 0.227], ["Ga", 0.8333, 0.1667, 0.227], ["N", 0.1667, 0.6667, 0.241], ["N", 0.3333, 1.0, 0.241], ["N", 0.1667, 0.1667, 0.241], ["N", 0.3333, 0.5, 0.241], ["N", 0.5, 0.8333, 0.241], ["N", 0.5, 0.3333, 0.241], ["N", 0.6667, 0.6667, 0.241], ["N", 0.8333, 1.0, 0.241], ["N", 0.6667, 0.1667, 0.241], ["N", 0.8333, 0.5, 0.241], ["N", 0.0, 0.8333, 0.241], ["N", 1.0, 0.3333, 0.241], ["H", 0.3333, 1.0, 0.2633], ["H", 0.1667, 0.1667, 0.2633], ["H", 0.3333, 0.5, 0.2633], ["H", 0.5, 0.8333, 0.2633], ["H", 0.6667, 0.6667, 0.2633], ["H", 0.6667, 0.1667, 0.2633], ["H", 0.8333, 0.5, 0.2633], ["H", 0.0, 0.8333, 0.2633], ["H", 1.0, 0.3333, 0.2633], ["Ti", 0.6439, 0.6452, 0.6703], ["O", 0.1039, 0.2401, 0.7074], ["O", 0.7015, 0.6923, 0.9067], ["O", 0.6628, 0.8154, 0.6522], ["O", 0.4031, 0.1203, 0.8198], ["O", 0.3842, 0.7428, 0.743], ["Al", 0.3635, 0.9658, 0.7975], ["Al", 0.8297, 0.7273, 0.8374], ["O", 0.3664, 0.6234, 0.8398], ["Al", 0.2953, 0.3003, 0.7838], ["O", 0.8118, 0.146, 0.8558], ["O", 0.6372, 0.6463, 0.8381], ["O", 0.9719, 0.3643, 0.6857], ["O", 0.4021, 0.2766, 0.706], ["Ti", 0.2749, 0.133, 0.9197], ["Al", 0.4859, 0.9055, 0.89], ["O", 0.9871, 0.5594, 0.6521], ["O", 0.3396, 0.5218, 0.706], ["O", 0.6258, 0.9995, 0.7502], ["O", 0.186, 0.3854, 0.8604], ["Al", 0.4931, 0.3365, 0.6709], ["O", 0.0965, 0.9525, 0.9148], ["Al", 0.9962, 0.3342, 0.9429], ["Al", 0.0611, 0.8043, 0.7887], ["Ti", 0.8144, 0.1641, 0.8942], ["O", 0.6258, 0.7117, 0.7082], ["Al", 0.7376, 0.8456, 0.8902], ["O", 0.4333, 0.3381, 0.7606], ["N", 0.8775, 0.2427, 0.7412], ["O", 0.8862, 0.7686, 0.7234], ["O", 0.6331, 0.4692, 0.6962], ["N", 0.1391, 0.0031, 0.7027], ["O", 0.9975, 0.6035, 0.9094], ["O", 0.1326, 0.1153, 0.8671], ["O", 0.8806, 0.5227, 0.7104], ["O", 0.4279, 0.3737, 0.8549], ["Al", 0.558, 0.368, 0.7312], ["O", 0.2326, 0.2382, 0.8183], ["N", 0.3227, 0.6775, 0.9607], ["Al", 0.9357, 0.4043, 0.7187], ["Al", 0.0054, 0.8356, 0.9456], ["N", 0.8413, 0.6573, 0.9546], ["Al", 0.0237, 0.9409, 0.8772], ["N", 0.6911, 0.836, 0.9588], ["O", 0.1042, 0.9759, 0.7813], ["O", 0.5766, 0.8218, 0.8768], ["Al", 0.7194, 0.1987, 0.7617], ["O", 0.6764, 0.5234, 0.7521], ["Al", 0.1191, 0.2474, 0.8856], ["O", 0.3428, 0.0896, 0.8783], ["O", 0.6492, 0.3523, 0.9619], ["Al", 0.1553, 0.6751, 0.6665], ["O", 0.2838, 0.6302, 0.6538], ["Al", 0.7957, 0.4906, 0.6738], ["N", 0.4725, 0.487, 0.6539], ["Al", 0.2254, 0.1833, 0.7126], ["O", 0.6067, 0.424, 0.8088], ["Al", 0.0056, 0.0545, 0.7773], ["N", 0.603, 0.0906, 0.9], ["Al", 0.5881, 0.1295, 0.6739], ["O", 0.6191, 0.3037, 0.8551], ["Ti", 0.2114, 0.7007, 0.9362], ["O", 0.3534, 0.1606, 0.654], ["Al", 0.2861, 0.7321, 0.8321], ["Ti", 0.7541, 0.0794, 0.8184], ["O", 0.9992, 0.4896, 0.9599], ["O", 0.1663, 0.3754, 0.9597], ["O", 0.8975, 0.0793, 0.8011], ["O", 0.0778, 0.7128, 0.7563], ["Al", 0.9593, 0.9468, 0.7124], ["O", 0.2072, 0.849, 0.6537], ["Al", 0.7236, 0.9886, 0.667], ["Al", 0.7885, 0.0572, 0.7256], ["O", 0.5037, 0.2608, 0.9166], ["O", 0.6079, 0.2322, 0.7378], ["O", 0.8473, 0.9929, 0.6941], ["Al", 0.304, 0.1807, 0.8452], ["Al", 0.5317, 0.1916, 0.8834], ["O", 0.2036, 0.8079, 0.8086], ["Al", 0.9862, 0.6391, 0.8711], ["N", 0.7925, 0.6399, 0.6553], ["O", 0.1036, 0.4842, 0.7401], ["Al", 0.4864, 0.0443, 0.7323], ["N", 0.0113, 0.3159, 0.9025], ["Al", 0.1347, 0.4853, 0.8819], ["O", 0.1414, 0.8071, 0.9597], ["Al", 0.5524, 0.5106, 0.7811], ["Al", 0.9952, 0.6968, 0.7222], ["Al", 0.2026, 0.6704, 0.7394], ["O", 0.3407, 0.1927, 0.9596], ["O", 0.4272, 0.0365, 0.6956], ["O", 0.3732, 0.8708, 0.8588], ["Al", 0.4971, 0.351, 0.9486], ["O", 0.2498, 0.566, 0.9121], ["Al", 0.4636, 0.6475, 0.7282], ["Al", 0.2659, 0.0018, 0.6768], ["N", 0.6921, 0.1928, 0.8003], ["Al", 0.7151, 0.6886, 0.7392], ["O", 0.8675, 0.1409, 0.6499], ["O", 0.986, 0.9747, 0.9617], ["O", 0.32, 0.8536, 0.9106], ["Al", 0.5868, 0.2572, 0.8168], ["N", 0.8439, 0.0189, 0.9075], ["O", 0.5369, 0.0586, 0.9606], ["O", 0.8116, 0.5776, 0.8574], ["Al", 0.3221, 0.5211, 0.9437], ["O", 0.9004, 0.998, 0.7451], ["N", 0.6506, 0.3098, 0.6582], ["Al", 0.069, 0.3075, 0.7404], ["O", 0.6806, 0.0739, 0.697], ["N", 0.4443, 0.8512, 0.8046], ["O", 0.7997, 0.3227, 0.9256], ["Al", 0.5476, 0.7418, 0.8406], ["Al", 0.0143, 0.2464, 0.6731], ["O", 0.8814, 0.1688, 0.9615], ["O", 0.8556, 0.8687, 0.8609], ["O", 0.1407, 0.2321, 0.7631], ["Al", 0.8708, 0.5084, 0.9377], ["Al", 0.3157, 0.4952, 0.6686], ["O", 0.1498, 0.7078, 0.7045], ["Al", 0.6243, 0.1938, 0.9367], ["O", 0.1725, 0.3393, 0.6529], ["N", 0.0772, 0.8239, 0.8638], ["N", 0.4908, 0.5126, 0.9549], ["Al", 0.3243, 0.4366, 0.835], ["O", 0.8955, 0.7325, 0.8035], ["O", 0.5768, 0.0061, 0.6483], ["N", 0.5772, 0.6875, 0.7632], ["O", 0.3708, 0.9922, 0.7603], ["Al", 0.6756, 0.6755, 0.9438], ["Al", 0.5313, 0.8266, 0.7725], ["O", 0.1175, 0.5992, 0.857], ["O", 0.3848, 0.4741, 0.7979], ["Al", 0.6188, 0.4714, 0.8473], ["Al", 0.8424, 0.9976, 0.9472], ["O", 0.2443, 0.2702, 0.9134], ["Al", 0.2493, 0.8959, 0.8779], ["N", 0.5943, 0.8875, 0.814]]}, "definitions": "The barrier for holes is the channel's valence edge less the insulator's, and that for electrons is the insulator's conduction edge less the channel's. By our own rule, the glass's valence edge passes over one filled level for every 20 anions, which in oxides usually puts it 0.2 to 0.7 eV under the highest, and with nitrogen can put it further. Its conduction edge passes over up to as many empty levels that are spread over fewer than ten atoms.", "run_times": ["r²SCAN and HSE06 on the channel's crystal (4 atoms): 11 s on 16 vCPUs (Intel Xeon).", "melt, quench and vibrations of the glass with PET-MAD, 6 runs (123 atoms): 1,137 to 3,068 s each on 4 vCPUs (AMD EPYC, Intel Xeon).", "r²SCAN relaxation of the glass in the DFT code, 6 runs (123 atoms): 226 to 616 s each on 16 vCPUs (Intel Xeon).", "levels of the glass in the DFT code, once with HSE06 and twice with dielectric-dependent PBE0, 6 runs (123 atoms): 211 to 908 s each on 16 vCPUs (Intel Xeon).", "melt and quench of the insulator on the channel with PET-MAD, 10 runs (306 atoms): 1,052 to 1,676 s each on 16 vCPUs (AMD EPYC, Intel Xeon).", "r²SCAN relaxation of the stack in the DFT code, 10 runs (396 atoms): 310 to 916 s each on 16 vCPUs (AMD EPYC, Intel Xeon)."]}